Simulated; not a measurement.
{"what": "Modifying a surface, as before an etch: added H, on bare Nb(110)", "coverage": "12 H atoms in the cell, which is 13.0 per nm², or 1 for each (1×1) cell of the unreconstructed face", "series": "The coverage changes, through 1, 3, 4, 6, 9, 12, 18 and 24 in the cell.", "method": "Plane-wave PAW DFT in our DFT code, with a smooth cutoff centred on 570 eV, a shifted 3×4 mesh, a dipole correction, and Gaussian smearing of 0.2 eV, extrapolated to zero. Slabs and gases were relaxed in r²SCAN+rVV10. RPBE and rev-vdW-DF2 are single points on the r²SCAN+rVV10 structures and lattice, and of those only rev-vdW-DF2 has dispersion. The cell keeps the untreated lattice, so a modified layer can be strained. Energies have no zero-point, thermal or spin–orbit terms, and none is a barrier. Each slab's energy had a search for lower electronic states, spin-polarised ones included. Each gas is the lowest of a few shapes, in each functional's own lowest spin, which needn't be the measured ground state.", "starting_surface": "Nb₆₀, over 92.1 Å². The slab was cut from the bulk crystal, with 5 atomic layers. The lowest 2 are held at the bulk's places.", "search": "Basin hopping with short anneals, on the learned potentials PET-MAD-XS and PET-MAD-S (1.6), which have no spin, tried 25,737 structures, with the added atoms on the surface, in its bonds and beneath it. The lowest structures at a lower coverage (repeated at other sites) and with other added elements were also tried here, first on a learned potential. The surface's own atoms could move, but none was added or lost. A structure didn't count if a molecule had come off (but for a hydride that hydrogen bonds hold), if two like added atoms had bonded, if one lay among the held atoms, or if it stood over 6 Å above the starting top. DFT calculated 16 of them and relaxed 12, with PET-MAD-S choosing the optimiser's steps. DFT ranked them without spin, apart from the few that had a search for lower states. The lowest in this cell needn't be the real surface's form, nor one that it can reach.", "known_errors": "This kind's check against measurements passed for structures, and missed for energies and levels. In r²SCAN+rVV10, 25 bond lengths of adatoms on metals, Si and Ge were off by a mean 1.3% (0.03 Å), and the commonest site was right in all 30 layers, though for I on Ni(100) the lowest structure was a rebuilt one, and not the measured overlayer. It overbound H, O, Cl and I on metals by a mean 12% of the bond to the free atom (0.41 eV in 14 cases, against a mark of 8%), and by 28% in the four with a halogen. On those 14, rev-vdW-DF2 erred by 12% and RPBE by 5%. They take the lowest calculated coverage, which can be below the measured one. In r²SCAN+rVV10, eight changes of a work function, ionisation energy or electron affinity were off by a mean 38% (0.51 eV, against a mark of 25%), and 11 of 12 measured signs were right. The largest error was 87% (2.6 eV), for O on diamond, where the search found a rebuilt layer that the real surface needn't have. Against nine measured enthalpies of reactions among main-group gases, the bare electronic energies were off by a mean 2% (0.16 eV) in r²SCAN+rVV10, 8% in RPBE, 5% in rev-vdW-DF2 and 2% in HSE06. Against four of tungsten's fluorides, which also lack spin–orbit coupling, r²SCAN+rVV10 overbound by a mean 7% (0.9 eV). Removal energies haven't been checked against measurements, and aren't etch rates. They can jump by several eV between coverages, with how well the hole heals. Of about 1,600 whose remaining atoms another calculation also reached, a fifth were over 10% lower with the rest in its lowest known form. RPBE's removal energies can be far below the others'. In one test each on Si, TiN and HfO₂, relaxing the slabs in RPBE at its own volume raised them by 1, 5 and 19% (up to 0.65 eV), which closed under a fifth of that difference. A second search, twice as hard and from another seed, ended over 0.05 eV a cell above or below the first in 3 of 78 plain overlayers, and in 33 of 76 rebuilt layers. Those 33 differed by a median 3% of the mean reaction energy (0.04 eV), and four by over 10%. On the same structures and one k-point, VASP differed from our DFT code by a mean 0.7% in both 173 reaction energies (0.01 eV) and 100 removal energies (0.03 eV).", "lowest_structure_in_r²SCAN+rVV10": "The added atoms lie on the surface, and break none of its back bonds.", "reaction_energies_eV (negative is downhill)": [{"reaction": "1/2 H₂(g) → H(surface)", "mean_from_the_starting_surface": {"r²SCAN+rVV10": -1.06, "RPBE": -0.8, "rev-vdW-DF2": -0.91}, "methods_on_its_sign": "they agree", "mean_from_9_to_12_in_the_cell": {"r²SCAN+rVV10": -1.01, "RPBE": -0.74, "rev-vdW-DF2": -0.86}}, {"reaction": "H(g) → H(surface)", "mean_from_the_starting_surface": {"r²SCAN+rVV10": -3.39, "RPBE": -3.08, "rev-vdW-DF2": -3.34}, "methods_on_its_sign": "they agree"}], "taking_off_an_atom": {"about": "The energy to take one atom of the surface into the gas, alone or with ligands from within 5 Å. PET-MAD-S ranked up to 12 unlike atoms that have enough within that reach, mostly with only their own and the nearest others, and DFT relaxed what the easiest of those left behind. That had no further search, so each value is an upper bound on its reaction's energy in this cell. A lone atom was taken from a modified site. Bonds and moves are net changes, since a like atom can drop into the hole. Only these products were tried.", "from_this_surface": [{"leaves_as": "Nb(g)", "its_unpaired_electrons_in_r²SCAN+rVV10": 5, "energy_eV": {"r²SCAN+rVV10": 8.5, "RPBE": 7.98, "rev-vdW-DF2": 8.96}, "methods_on_the_sign": "they agree", "bonds_cut": {"Nb–Nb": 6, "Nb–H": 3}, "net_bonds_gained_by_the_rest": {"Nb–H": 3}, "atoms_tried": 1, "largest_move_of_the_rest_Å": 1.47}], "from_the_starting_surface": [{"leaves_as": "Nb(g)", "its_unpaired_electrons_in_r²SCAN+rVV10": 5, "energy_eV": {"r²SCAN+rVV10": 8.08, "RPBE": 7.62, "rev-vdW-DF2": 8.63}, "methods_on_the_sign": "they agree", "bonds_cut": {"Nb–Nb": 6}, "atoms_tried": 2, "largest_move_of_the_rest_Å": 0.13}]}, "the_modified_layer": {"about": "All in r²SCAN+rVV10, as means over each group. For the surface's own atoms, two numbers are the values before and after the modification. Bonds are judged by distance. A back bond joins two of the starting surface's atoms, other than H and terminal groups, and counts as broken once it's 25% longer or another atom has gone into it. ICOHP (more negative for a stronger covalent bond, and not a bond energy) and the bond order ICOBI come from our DFT code's own, still provisional projection, and compare only between bonds of the same elements. Bader's charges are left out where their basins are in doubt. Löwdin's depend on the projection, and show only trends.", "added_atoms": [{"atoms": "12 H, bonded to 3 Nb", "height_over_those_Å": 1.04, "Bader_charge_e": -0.58, "Löwdin_charge_e": -0.24, "H–Nb": {"length_Å": 2.028, "range_Å": [1.99, 2.05], "ICOHP_eV": -1.66, "ICOBI": 0.25}}], "lowest_and_highest_added_atom_over_the_starting_top_Å": [1.12, 1.12], "mean_distance_to_the_nearest_like_added_atom_Å": {"H": 2.85}, "the_surface's_atoms": [{"atoms": "12 Nb, bonded to 3 H of the added atoms", "rise_Å": 0.08, "Bader_charge_e": [-0.1, 0.54], "change_of_Löwdin_charge_e": 0.28, "back_bonds_an_atom": {"before": 6.0, "kept": 6.0}, "kept_back_bonds": {"to": "Nb", "length_Å": [2.827, 2.854], "ICOHP_eV": [-2.13, -1.85], "ICOBI": [0.602, 0.507]}}], "broken_back_bonds_in_the_cell": 0}, "levels_eV": {"work_function_before_and_after": {"r²SCAN+rVV10": [4.69, 4.51], "RPBE": [4.38, 4.3], "rev-vdW-DF2": [4.72, 4.66]}, "its_change": {"r²SCAN+rVV10": -0.18, "RPBE": -0.09, "rev-vdW-DF2": -0.06}}, "other_structures": {"others_that_r²SCAN+rVV10_relaxed_to_within_0.01_to_0.2_eV_a_cell": 0, "some_with_other_sites_or_bonds (which needn't be the next lowest)": [{"r²SCAN+rVV10_energy_above_this_one_eV_a_cell": 0.37, "added_atoms": "11 H bonded to 3 Nb; 1 H bonded to 4 Nb, with at least one of those over 0.6 Å above it. Broken bonds of the surface's own: 0."}]}, "structure": {"about": "Relaxed in r²SCAN+rVV10, in Cartesian Å, and without its 36 deepest atoms.", "cell": [[10.925, 0.0, 0.0], [-3.973, 8.427, 0.0], [0.0, 0.0, 29.0]], "added": ["H -1.24 6.50 12.34", "H 1.74 7.90 12.34", "H 4.23 6.50 12.34", "H 3.73 3.69 12.34", "H -3.72 7.90 12.34", "H 8.69 0.88 12.34", "H 3.23 0.88 12.34", "H 0.75 2.28 12.34", "H 6.71 5.09 12.34", "H 6.21 2.28 12.34", "H -1.73 3.69 12.34", "H 1.25 5.09 12.34"], "others": ["Nb 5.45 7.77 11.30", "Nb -1.01 2.15 11.30", "Nb 1.47 0.75 11.30", "Nb 1.97 3.56 11.30", "Nb 6.94 0.75 11.30", "Nb 7.43 3.56 11.30", "Nb -3.00 6.36 11.30", "Nb -0.51 4.96 11.30", "Nb -0.02 7.77 11.30", "Nb 4.45 2.15 11.30", "Nb 2.47 6.36 11.30", "Nb 4.95 4.96 11.30", "Nb 3.97 7.03 8.97", "Nb 8.44 1.41 8.97", "Nb 6.46 5.63 8.97", "Nb 0.00 0.01 8.97", "Nb -1.49 7.03 8.97", "Nb 2.98 1.41 8.97", "Nb 0.50 2.82 8.97", "Nb 5.46 0.01 8.97", "Nb 3.48 4.22 8.97", "Nb 5.96 2.82 8.97", "Nb -1.99 4.22 8.97", "Nb 0.99 5.63 8.97"]}, "second_code": {"method": "r²SCAN+rVV10 single points on the same structures, in our DFT code and in VASP (600 eV), in eV. Both use one k-point, so they compare the codes and aren't converged values.", "1/2 H₂(g) → H(surface)": {"our DFT code": -1.07, "VASP": -1.07}}, "run_times": ["r²SCAN+rVV10 relaxation of the starting surface in our DFT code, with other functionals' single points (60 atoms): 4,044 s on 16 vCPUs (Intel Xeon).", "r²SCAN+rVV10 relaxations of a gas in our DFT code, with other functionals' single points, 3 runs (1 to 2 atoms): 29 to 966 s each on 8 vCPUs (AMD EPYC).", "relaxations with the treatment undone, on the learned potential PET-MAD-S (1.6): 21 s on 32 vCPUs (AMD EPYC).", "r²SCAN+rVV10 relaxations of the surfaces that products leave behind, in our DFT code, with other functionals' single points, 2 runs (59 to 71 atoms): 915 to 927 s each on 32 vCPUs (AMD EPYC).", "basin hopping on the learned potentials PET-MAD-XS and PET-MAD-S (1.6), 2 runs (72 atoms): 943 to 1,248 s each on 16 vCPUs (Intel Xeon).", "r²SCAN+rVV10 relaxations of a coverage's candidates in our DFT code, with other functionals' single points (72 atoms): 4,709 s on 32 vCPUs (Intel Xeon).", "relaxations with a learned potential, and not DFT, 2 runs (72 atoms): 1 s each on one shared H100.", "single point with r²SCAN+rVV10 in our DFT code, 2 runs (60 to 72 atoms): 335 to 488 s each on 16 vCPUs (AMD EPYC, Intel Xeon 6975P-C)."]}